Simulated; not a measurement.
{"subject": "A step of wet etching: the Sn–O bond of Sn(OH)₃–OSn(OH)₃, attacked in water by H₃PO₄, with 2 further water molecules", "context": "The cluster is a free molecule that stands for one site of SnO₂, with no lattice to hold it. A metal starts with at most four neighbours here, fewer than it has in many solids, and so may react far more easily than its film. Its levels include its uptake of water, which is taken to be fast, so they aren't like for like with a nonmetal's. It can take up only the case's own few waters, which it shares with any second metal, so it may still have too few. The etchant is met in hot phosphoric acid. Clusters and etchants are crossed systematically, so this needn't be a workable etch, and one step's rate isn't a film's etch rate.", "cluster_smiles": "[OH][Sn]([OH])([OH])[O:2][Sn:1]([OH])([OH])[OH]", "etchant_smiles": "[OH:3]P(O)(O)=O", "numbered_atoms": "1 is the centre, 2 leaves it, and 3 or an atom like it attacks. Protons on N, O, S and halogens are free to move, so the names are of the starting forms.", "total_charge": 0, "method": {"search": "A learned potential (OrbMol-v2), with a correction for the solvent that we fitted to DFT, searched at random for the complexes, intermediates and saddles, with protons passing directly or by way of the other molecules. It kept only paths on which the named etchant breaks the named bond, though a water may bind the centre too, and which leave the cluster's other bonds whole. So an attack by another of the molecules, on another bond or on a capping group may be faster. It also left out structures with a further bridge to a metal, which can be much lower. Most of that search ran on a quicker network that we taught to copy the potential, which then refined the lowest. A second search tried more of the waters on each metal, and other ways of sharing them and their protons, at the minima and saddles of the likelier paths, and a third did so again at those that then seemed to decide the barrier. DFT converged those that seemed clearly lower, and ωB97M-V chose among them. B3LYP-D4 binds each of a metal's ligands about 10 kJ/mol more weakly than ωB97M-V. That, and its liking for H₃O⁺, were then allowed for in choosing those forms, the paths and the side wells. All structures are closed shells, so no path by way of radicals, or of the solid's own electrons and holes, was searched.", "structures_and_vibrations": "B3LYP-D4 in PySCF, in a C-PCM continuum of water with SMD's radii (but at least 2 Å for metals), then converged the lowest candidates, followed each saddle downhill to both its ends by relaxations in short steps, and gave the vibrations, by differences of its forces. Its basis is def2-SVP on H to F, and def2-TZVP on heavier atoms without the main groups' f functions, with diffuse functions on N, chalcogens and halogens. Every structure, vibration and energy here is from DFT or beyond. ", "energies": "Final energies are single points by PySCF, in the def2-TZVPD basis with density fitting, in SMD's continuum of water at 25 °C, with SMD18's radii for Br and I and at least 2 Å for each metal. Elements past Kr have def2's scalar-relativistic core potentials, and there is no other relativity, no spin–orbit coupling and no counterpoise correction. The second continuum is C-PCM, with 1.2 times the van der Waals radii (1.32 Å for H, and at least 2.4 Å for metals) and no surface tensions. The values in a vacuum are on the same structures. There most ions with two or more negative charges don't bind their last electrons, which only the basis holds in. CCSD(T) is a composite estimate of its basis limit in a vacuum, with ωB97M-V's solvation energy added: Hartree–Fock in quadruple zeta, MP2's correlation extrapolated from triple and quadruple zeta (both by PySCF), and Psi4's DLPNO-CCSD(T) less its local MP2 in triple zeta, with its normal cut-offs, but for a tight one on pairs and looser ones on triples. The bases are jun-cc-pV(n+d)Z for H, B to F and Al to Cl, cc-pwCVnZ for the d block, and aug-cc-pwCVnZ less its highest diffuse shell for the heavier p block, with core potentials from Cu on. The d block's outer cores and the heavier p block's d shells are correlated, and other cores are frozen. On 14 small reactions of ours, the local approximation was 0.014 eV (0.6% of their mean size) from canonical CCSD(T) on average, and at most 0.04 eV (3%), and bound every complex a little too weakly.", "charges_and_bond_orders": "Charges, Wiberg's bond orders (both in intrinsic atomic orbitals) and frontier levels are ωB97M-V's in SMD. Atoms are numbered by their lines in that point's own structure, and angles are in degrees.", "free_energies": "A free energy adds to each method's energy the zero-point and thermal terms of a rigid rotor and harmonic oscillator, with Grimme's free-rotor entropy for soft modes, at 1 mol/L. Each state is the lowest arrangement that was found for it, with no symmetry number or entropy of conformers, so values are for one bond. Changes of conformer and of hydrogen bonds, the moves of protons away from an intermediate's centre or within the reactants' and products' complexes, and a metal's uptake of water are all taken to be fast.", "barriers_and_rates": "The barrier is the largest rise in free energy along the path, from the separate reactants, their complex, or any intermediate that is reached before that rise's top. B3LYP-D4, with estimated thermal terms, judges which minima off the path are so reached. But where such a minimum seemed deep enough to raise the barrier, and its way in lay within about 30 kJ/mol of that top, ωB97M-V at 25 °C settles it for all methods. Every method's barrier is along the path that is lowest by ωB97M-V, which needn't be its own lowest. Rates are Eyring's, with no tunnelling or recrossing. The continuum is that of pure water at 25 °C at every temperature, which is a rough stand-in for a hot or concentrated bath, and its own entropy is counted in the energy. Bringing molecules together costs a gas's entropy here, so a barrier from the separate reactants probably grows too fast with temperature, by roughly 15 kJ/mol in 100 K, and these rates give no reliable activation energy."}, "known_errors": "These calculations missed their check against measurements, in every method. On 31 measured rates of molecules in water, ωB97M-V's barriers are 13 kJ/mol (17%) off on average, which is over a hundredfold in rate. It orders 49 of 53 clearly different pairs of molecules' rates rightly, but its differences are about as far off as the measured ones are large. Against 19 etch rates of Si, Ge and their compounds, each taken as one site's barrier, it's 27 kJ/mol (30%) off, and orders only 16 of 21 clear pairs rightly, so it doesn't predict selectivities. Its 22 activation energies are 30 kJ/mol (51%) too low on average. No molecule tested an oxidation, fluoride's attack on Si, or any bond of Si or Ge but Si–O, and nothing tested HfO₂, ZrO₂, a low-k film or any III–V compound but AlN. For metals, ωB97M-V's barriers are 15 kJ/mol (29%) too low on average for eight exchanges on dissolved Al and Ga. Against nine etch rates of metals' oxides they are 44 (54%) too low, and order only 8 of 14 clear pairs rightly. In our own tests, three new searches in place of the one, with an earlier and less thorough way of following them up, moved 102 barriers by 4 kJ/mol (6%) on average, 13 of them by over 10, and by at most 26. Converging and vibrating the structures again in a triple-zeta basis on every atom moved 21 smaller cases' barriers by 1.2 kJ/mol (1.4%) on average, and by at most 4. The forces leave out the grid's response. Adding it, on a finer grid, moved 34 structures' free energies by 0.3 kJ/mol on average (0.4% of a typical barrier), and by at most 3.", "separate_reactants": {"about": "The zero of every level is the cluster alone at 1 mol/L, and the etchant together with its waters at 1 mol/L, each in the continuum. Its metal has taken up no more water there, so the other levels include any that it then binds. The etchant's waters are arranged as in a further search, for forms with fewer hydrogen bonds, whose softer vibrations lower the free energy. ", "cluster": {"centre": "Sn6", "centre's_charge": 2.04, "centre's_neighbours": [{"atoms": "Sn6–O5", "group": "O(Sn), which leaves", "length_ang": 1.967, "bond_order": 0.71, "charge": -1.03, "hydrogen_bonds_accepted": 0}, {"atoms": "Sn6–O7", "group": "OH", "length_ang": 1.975, "bond_order": 0.72, "charge": -0.91, "hydrogen_bonds_accepted": 0, "angle_from_the_leaving_atom": 105}, {"atoms": "Sn6–O8", "group": "OH", "length_ang": 1.995, "bond_order": 0.66, "charge": -0.9, "hydrogen_bonds_accepted": 1, "angle_from_the_leaving_atom": 103}, {"atoms": "Sn6–O9", "group": "OH", "length_ang": 1.979, "bond_order": 0.71, "charge": -0.91, "hydrogen_bonds_accepted": 0, "angle_from_the_leaving_atom": 114}], "highest_filled_eV": -11.376, "lowest_empty_eV": -0.592}, "etchant_with_its_waters": {"molecules": "H₃PO₄ + 2 H₂O", "highest_filled_eV": -11.094}}, "mechanism": "binding first: the metal takes a new group, beside its waters or in place of one, and the bond breaks afterwards", "lowest_path_found": [{"point": "the reactants' complex", "molecules": "Sn₂H₁₁O₉⁺ + H₂PO₄⁻", "free_energy_at_25_C_kJ_per_mol": {"ωB97M-V": -53.5, "PBE0-D3(BJ)": -54.2, "r²SCAN-D4": -68.8, "LC-ωPBE-D3(BJ)": -56.6, "ωB97M-V in C-PCM": -50.7}, "energy_without_thermal_terms_by_ωB97M-V_kJ_per_mol": -149.2, "centre": "Sn6", "centre's_charge": 2.01, "centre's_neighbours": [{"atoms": "Sn6–O5", "group": "O(Sn), which leaves", "length_ang": 1.959, "bond_order": 0.7, "charge": -1.03, "hydrogen_bonds_accepted": 0}, {"atoms": "Sn6–O7", "group": "OH", "length_ang": 1.969, "bond_order": 0.73, "charge": -0.9, "hydrogen_bonds_accepted": 0, "angle_from_the_leaving_atom": 122}, {"atoms": "Sn6–O8", "group": "OH₂", "length_ang": 2.15, "bond_order": 0.39, "charge": -0.72, "hydrogen_bonds_accepted": 0, "angle_from_the_leaving_atom": 87}, {"atoms": "Sn6–O9", "group": "OH", "length_ang": 1.996, "bond_order": 0.63, "charge": -0.87, "hydrogen_bonds_accepted": 1, "angle_from_the_leaving_atom": 119}, {"atoms": "Sn6–O16", "group": "OH₂", "length_ang": 2.195, "bond_order": 0.36, "charge": -0.72, "hydrogen_bonds_accepted": 0, "angle_from_the_leaving_atom": 88}]}, {"point": "saddle 1", "what": "Between the two ends of its descents, Sn6–O14 forms and H24 moves from O14 to O1.", "unstable_mode_per_cm": "51i", "that_mode_mostly_changes": ["Sn6–O14"], "free_energy_at_25_C_kJ_per_mol": {"ωB97M-V": -42.5, "PBE0-D3(BJ)": -39.0, "r²SCAN-D4": -56.1, "LC-ωPBE-D3(BJ)": -43.4, "ωB97M-V in C-PCM": -41.5}, "energy_without_thermal_terms_by_ωB97M-V_kJ_per_mol": -131.6, "centre": "Sn6", "centre's_charge": 2.01, "centre's_neighbours": [{"atoms": "Sn6–O5", "group": "OH(Sn), which leaves", "length_ang": 2.088, "bond_order": 0.47, "charge": -0.84, "hydrogen_bonds_accepted": 0}, {"atoms": "Sn6–O7", "group": "OH", "length_ang": 1.979, "bond_order": 0.71, "charge": -0.91, "hydrogen_bonds_accepted": 0, "angle_from_the_leaving_atom": 93}, {"atoms": "Sn6–O8", "group": "OH₂", "length_ang": 2.116, "bond_order": 0.42, "charge": -0.72, "hydrogen_bonds_accepted": 0, "angle_from_the_leaving_atom": 82}, {"atoms": "Sn6–O9", "group": "OH", "length_ang": 2.02, "bond_order": 0.61, "charge": -0.86, "hydrogen_bonds_accepted": 1, "angle_from_the_leaving_atom": 90}, {"atoms": "Sn6–O14", "group": "OH(P)", "length_ang": 3.374, "bond_order": 0, "charge": -0.88, "hydrogen_bonds_accepted": 0, "angle_from_the_leaving_atom": 84}, {"atoms": "Sn6–O15", "group": "OH", "length_ang": 2.03, "bond_order": 0.6, "charge": -0.88, "hydrogen_bonds_accepted": 1, "angle_from_the_leaving_atom": 158}], "other_changing_bonds": [{"atoms": "O1–H24", "length_ang": 1.545, "bond_order": 0.17}, {"atoms": "O14–H24", "length_ang": 1.023, "bond_order": 0.65}]}, {"point": "intermediate 1", "what": "an intermediate with the bond whole, and a new group other than water on the metal", "molecules": "Sn₂H₁₃PO₁₃", "free_energy_at_25_C_kJ_per_mol": {"ωB97M-V": -94.3, "PBE0-D3(BJ)": -85.4, "r²SCAN-D4": -106.9, "LC-ωPBE-D3(BJ)": -96.2, "ωB97M-V in C-PCM": -94.3}, "energy_without_thermal_terms_by_ωB97M-V_kJ_per_mol": -180.0, "centre": "Sn6", "centre's_charge": 2.0, "centre's_neighbours": [{"atoms": "Sn6–O5", "group": "OH(Sn), which leaves", "length_ang": 2.148, "bond_order": 0.39, "charge": -0.84, "hydrogen_bonds_accepted": 0}, {"atoms": "Sn6–O7", "group": "OH", "length_ang": 2.01, "bond_order": 0.65, "charge": -0.94, "hydrogen_bonds_accepted": 0, "angle_from_the_leaving_atom": 169}, {"atoms": "Sn6–O8", "group": "OH", "length_ang": 2.014, "bond_order": 0.59, "charge": -0.86, "hydrogen_bonds_accepted": 1, "angle_from_the_leaving_atom": 83}, {"atoms": "Sn6–O9", "group": "OH", "length_ang": 1.989, "bond_order": 0.68, "charge": -0.93, "hydrogen_bonds_accepted": 0, "angle_from_the_leaving_atom": 92}, {"atoms": "Sn6–O10", "group": "O(P)", "length_ang": 2.041, "bond_order": 0.52, "charge": -1.0, "hydrogen_bonds_accepted": 0, "angle_from_the_leaving_atom": 85}]}, {"point": "held point 1", "what": "No lower saddle was found for this part, in which Sn6–O12 forms. In its place this is the structure relaxed with Sn6–O12 held apart, from which DFT falls to the bonded side when it's let go.", "force_left_on_that_bond_eV_per_ang": 0.02, "free_energy_at_25_C_kJ_per_mol": {"ωB97M-V": -92.6, "PBE0-D3(BJ)": -83.7, "r²SCAN-D4": -105.2, "LC-ωPBE-D3(BJ)": -94.5, "ωB97M-V in C-PCM": -91.9}, "energy_without_thermal_terms_by_ωB97M-V_kJ_per_mol": -179.5, "centre": "Sn6", "centre's_charge": 2.0, "centre's_neighbours": [{"atoms": "Sn6–O5", "group": "OH(Sn), which leaves", "length_ang": 2.147, "bond_order": 0.39, "charge": -0.84, "hydrogen_bonds_accepted": 0}, {"atoms": "Sn6–O7", "group": "OH", "length_ang": 2.011, "bond_order": 0.64, "charge": -0.95, "hydrogen_bonds_accepted": 0, "angle_from_the_leaving_atom": 171}, {"atoms": "Sn6–O8", "group": "OH", "length_ang": 2.012, "bond_order": 0.6, "charge": -0.87, "hydrogen_bonds_accepted": 1, "angle_from_the_leaving_atom": 83}, {"atoms": "Sn6–O9", "group": "OH", "length_ang": 1.99, "bond_order": 0.67, "charge": -0.93, "hydrogen_bonds_accepted": 0, "angle_from_the_leaving_atom": 91}, {"atoms": "Sn6–O10", "group": "O(P)", "length_ang": 2.037, "bond_order": 0.52, "charge": -1.0, "hydrogen_bonds_accepted": 0, "angle_from_the_leaving_atom": 86}, {"atoms": "Sn6–O12", "group": "O(P)", "length_ang": 3.649, "bond_order": 0, "charge": -1.04, "hydrogen_bonds_accepted": 1, "angle_from_the_leaving_atom": 71}], "other_imaginary_modes_counted_as_real_per_cm": ["36i"]}, {"point": "intermediate 2", "what": "an intermediate with the bond whole, and a new group other than water on the metal", "molecules": "Sn₂H₁₃PO₁₃", "free_energy_at_25_C_kJ_per_mol": {"ωB97M-V": -113.5, "PBE0-D3(BJ)": -99.0, "r²SCAN-D4": -124.7, "LC-ωPBE-D3(BJ)": -112.0, "ωB97M-V in C-PCM": -116.7}, "energy_without_thermal_terms_by_ωB97M-V_kJ_per_mol": -204.9, "centre": "Sn6", "centre's_charge": 1.96, "centre's_neighbours": [{"atoms": "Sn6–O5", "group": "OH(Sn), which leaves", "length_ang": 2.167, "bond_order": 0.37, "charge": -0.84, "hydrogen_bonds_accepted": 0}, {"atoms": "Sn6–O7", "group": "OH", "length_ang": 2.047, "bond_order": 0.53, "charge": -0.87, "hydrogen_bonds_accepted": 1, "angle_from_the_leaving_atom": 83}, {"atoms": "Sn6–O8", "group": "OH", "length_ang": 2.012, "bond_order": 0.64, "charge": -0.95, "hydrogen_bonds_accepted": 0, "angle_from_the_leaving_atom": 175}, {"atoms": "Sn6–O9", "group": "OH", "length_ang": 2.004, "bond_order": 0.64, "charge": -0.95, "hydrogen_bonds_accepted": 0, "angle_from_the_leaving_atom": 91}, {"atoms": "Sn6–O10", "group": "O(P)", "length_ang": 2.186, "bond_order": 0.36, "charge": -1.03, "hydrogen_bonds_accepted": 0, "angle_from_the_leaving_atom": 83}, {"atoms": "Sn6–O12", "group": "O(P)", "length_ang": 2.229, "bond_order": 0.32, "charge": -0.99, "hydrogen_bonds_accepted": 1, "angle_from_the_leaving_atom": 83}]}, {"point": "held point 2", "what": "No lower saddle was found for this part, in which Sn6–O5 breaks. In its place this is the structure relaxed with O5–Sn6 held apart, from which DFT falls to the bonded side when it's let go.", "force_left_on_that_bond_eV_per_ang": 0.06, "free_energy_at_25_C_kJ_per_mol": {"ωB97M-V": -61.4, "PBE0-D3(BJ)": -52.4, "r²SCAN-D4": -71.7, "LC-ωPBE-D3(BJ)": -61.1, "ωB97M-V in C-PCM": -58.0}, "energy_without_thermal_terms_by_ωB97M-V_kJ_per_mol": -147.0, "centre": "Sn6", "centre's_charge": 1.99, "centre's_neighbours": [{"atoms": "Sn6–O5", "group": "OH(Sn), which leaves", "length_ang": 3.648, "bond_order": 0, "charge": -0.86, "hydrogen_bonds_accepted": 1}, {"atoms": "Sn6–O7", "group": "OH", "length_ang": 1.981, "bond_order": 0.7, "charge": -0.92, "hydrogen_bonds_accepted": 0, "angle_from_the_leaving_atom": 171}, {"atoms": "Sn6–O8", "group": "OH", "length_ang": 2.024, "bond_order": 0.58, "charge": -0.86, "hydrogen_bonds_accepted": 1, "angle_from_the_leaving_atom": 84}, {"atoms": "Sn6–O9", "group": "OH", "length_ang": 1.987, "bond_order": 0.69, "charge": -0.92, "hydrogen_bonds_accepted": 0, "angle_from_the_leaving_atom": 70}, {"atoms": "Sn6–O10", "group": "O(P)", "length_ang": 2.127, "bond_order": 0.41, "charge": -0.98, "hydrogen_bonds_accepted": 1, "angle_from_the_leaving_atom": 63}, {"atoms": "Sn6–O12", "group": "O(P)", "length_ang": 2.145, "bond_order": 0.42, "charge": -1.03, "hydrogen_bonds_accepted": 0, "angle_from_the_leaving_atom": 73}]}, {"point": "the products' complex", "molecules": "SnH₉PO₉ + SnH₄O₄", "free_energy_at_25_C_kJ_per_mol": {"ωB97M-V": -64.0, "PBE0-D3(BJ)": -60.5, "r²SCAN-D4": -77.1, "LC-ωPBE-D3(BJ)": -63.7, "ωB97M-V in C-PCM": -72.0}, "energy_without_thermal_terms_by_ωB97M-V_kJ_per_mol": -155.3, "centre": "Sn6", "centre's_charge": 1.97, "centre's_neighbours": [{"atoms": "Sn6–O5", "group": "OH(Sn), which leaves", "length_ang": 6.249, "bond_order": 0, "charge": -0.92, "hydrogen_bonds_accepted": 0}, {"atoms": "Sn6–O7", "group": "OH₂", "length_ang": 2.162, "bond_order": 0.37, "charge": -0.71, "hydrogen_bonds_accepted": 0}, {"atoms": "Sn6–O8", "group": "OH", "length_ang": 2.052, "bond_order": 0.55, "charge": -0.89, "hydrogen_bonds_accepted": 1}, {"atoms": "Sn6–O9", "group": "OH", "length_ang": 2.012, "bond_order": 0.63, "charge": -0.95, "hydrogen_bonds_accepted": 0}, {"atoms": "Sn6–O10", "group": "O(P)", "length_ang": 2.14, "bond_order": 0.41, "charge": -0.99, "hydrogen_bonds_accepted": 0}, {"atoms": "Sn6–O15", "group": "OH₂", "length_ang": 2.159, "bond_order": 0.37, "charge": -0.71, "hydrogen_bonds_accepted": 0}, {"atoms": "Sn6–O16", "group": "OH", "length_ang": 2.053, "bond_order": 0.54, "charge": -0.9, "hydrogen_bonds_accepted": 1}]}], "barrier": {"at_25_C_kJ_per_mol": {"ωB97M-V": 52.0, "PBE0-D3(BJ)": 46.6, "r²SCAN-D4": 53.0, "LC-ωPBE-D3(BJ)": 50.9, "ωB97M-V in C-PCM": 58.7}, "range_over_the_methods_kJ_per_mol": 12.1, "that_range_as_percent_of_ωB97M-V's_barrier": 23, "by_ωB97M-V_it_runs": "from intermediate 2 to held point 2", "its_parts_by_ωB97M-V_kJ_per_mol": {"energy_in_a_vacuum": 104.9, "the_continuum": -47.1, "zero_point_energy": -3.7, "thermal_enthalpy": 0.7, "minus_T_times_entropy": -2.8}, "the_same_rise_by_the_structures'_B3LYP-D4_kJ_per_mol": 45.9}, "rates": [{"celsius": 25, "barrier_by_ωB97M-V_kJ_per_mol": 52.0, "log10_of_the_rate_per_second_with_1_mol_per_L_of_etchant": {"ωB97M-V": 3.7, "PBE0-D3(BJ)": 4.6, "r²SCAN-D4": 3.5, "LC-ωPBE-D3(BJ)": 3.9, "ωB97M-V in C-PCM": 2.5}}, {"celsius": 80, "barrier_by_ωB97M-V_kJ_per_mol": 51.8, "log10_of_the_rate_per_second_with_1_mol_per_L_of_etchant": {"ωB97M-V": 5.2, "PBE0-D3(BJ)": 6.0, "r²SCAN-D4": 5.1, "LC-ωPBE-D3(BJ)": 5.4, "ωB97M-V in C-PCM": 4.2}}, {"celsius": 160, "barrier_by_ωB97M-V_kJ_per_mol": 51.7, "log10_of_the_rate_per_second_with_1_mol_per_L_of_etchant": {"ωB97M-V": 6.7, "PBE0-D3(BJ)": 7.4, "r²SCAN-D4": 6.6, "LC-ωPBE-D3(BJ)": 6.9, "ωB97M-V in C-PCM": 5.9}}], "another_path": {"mechanism": "binding first: the metal takes a new group, beside its waters or in place of one, and the bond breaks afterwards", "points": ["the reactants' complex", "saddle 1", "intermediate 1", {"point": "saddle 2", "what": "Between the two ends of its descents, Sn6–O5 breaks.", "unstable_mode_per_cm": "69i", "that_mode_mostly_changes": ["O5–Sn6"], "free_energy_at_25_C_kJ_per_mol": {"ωB97M-V": -55.3, "PBE0-D3(BJ)": -48.9, "r²SCAN-D4": -66.2, "LC-ωPBE-D3(BJ)": -55.6, "ωB97M-V in C-PCM": -50.6}, "energy_without_thermal_terms_by_ωB97M-V_kJ_per_mol": -152.5, "centre": "Sn6", "centre's_charge": 1.99, "centre's_neighbours": [{"atoms": "Sn6–O5", "group": "OH(Sn), which leaves", "length_ang": 3.079, "bond_order": 0.06, "charge": -0.86, "hydrogen_bonds_accepted": 1}, {"atoms": "Sn6–O7", "group": "OH", "length_ang": 1.985, "bond_order": 0.69, "charge": -0.93, "hydrogen_bonds_accepted": 0, "angle_from_the_leaving_atom": 175}, {"atoms": "Sn6–O8", "group": "OH₂", "length_ang": 2.198, "bond_order": 0.35, "charge": -0.72, "hydrogen_bonds_accepted": 0, "angle_from_the_leaving_atom": 94}, {"atoms": "Sn6–O9", "group": "OH", "length_ang": 2.026, "bond_order": 0.59, "charge": -0.86, "hydrogen_bonds_accepted": 1, "angle_from_the_leaving_atom": 71}, {"atoms": "Sn6–O10", "group": "O(P)", "length_ang": 2.036, "bond_order": 0.51, "charge": -0.99, "hydrogen_bonds_accepted": 0, "angle_from_the_leaving_atom": 70}, {"atoms": "Sn6–O16", "group": "OH", "length_ang": 2.005, "bond_order": 0.66, "charge": -0.94, "hydrogen_bonds_accepted": 0, "angle_from_the_leaving_atom": 80}]}, "the products' complex"], "barrier_at_25_C_kJ_per_mol": {"ωB97M-V": 58.2, "PBE0-D3(BJ)": 50.1, "r²SCAN-D4": 58.6, "LC-ωPBE-D3(BJ)": 56.4, "ωB97M-V in C-PCM": 66.1}}, "other_minima": [{"point": "intermediate 3", "what": "an intermediate with the bond whole, and a new group other than water on the metal", "molecules": "Sn₂H₁₃PO₁₃", "free_energy_at_25_C_kJ_per_mol": {"ωB97M-V": -79.7, "PBE0-D3(BJ)": -66.0, "r²SCAN-D4": -92.7, "LC-ωPBE-D3(BJ)": -78.7, "ωB97M-V in C-PCM": -72.2}, "energy_without_thermal_terms_by_ωB97M-V_kJ_per_mol": -173.0, "centre": "Sn6", "centre's_charge": 1.97, "centre's_neighbours": [{"atoms": "Sn6–O5", "group": "OH(Sn), which leaves", "length_ang": 2.148, "bond_order": 0.38, "charge": -0.84, "hydrogen_bonds_accepted": 0}, {"atoms": "Sn6–O7", "group": "OH", "length_ang": 2.016, "bond_order": 0.63, "charge": -0.95, "hydrogen_bonds_accepted": 0, "angle_from_the_leaving_atom": 170}, {"atoms": "Sn6–O8", "group": "OH", "length_ang": 2.006, "bond_order": 0.64, "charge": -0.95, "hydrogen_bonds_accepted": 0, "angle_from_the_leaving_atom": 87}, {"atoms": "Sn6–O9", "group": "OH", "length_ang": 2.04, "bond_order": 0.55, "charge": -0.87, "hydrogen_bonds_accepted": 1, "angle_from_the_leaving_atom": 83}, {"atoms": "Sn6–O10", "group": "O(P)", "length_ang": 2.095, "bond_order": 0.45, "charge": -1.03, "hydrogen_bonds_accepted": 0, "angle_from_the_leaving_atom": 85}, {"atoms": "Sn6–O12", "group": "OH(P)", "length_ang": 2.41, "bond_order": 0.2, "charge": -0.86, "hydrogen_bonds_accepted": 0, "angle_from_the_leaving_atom": 83}]}, {"point": "intermediate 4", "what": "an intermediate with the bond whole, and a new group other than water on the metal", "molecules": "Sn₂H₁₃PO₁₃", "free_energy_at_25_C_kJ_per_mol": {"ωB97M-V": -82.8, "PBE0-D3(BJ)": -71.9, "r²SCAN-D4": -94.1, "LC-ωPBE-D3(BJ)": -81.5, "ωB97M-V in C-PCM": -86.9}, "energy_without_thermal_terms_by_ωB97M-V_kJ_per_mol": -181.5, "centre": "Sn6", "centre's_charge": 1.96, "centre's_neighbours": [{"atoms": "Sn6–O5", "group": "O(Sn), which leaves", "length_ang": 2.028, "bond_order": 0.57, "charge": -1.01, "hydrogen_bonds_accepted": 1}, {"atoms": "Sn6–O4", "group": "OH₂", "length_ang": 2.227, "bond_order": 0.31, "charge": -0.69, "hydrogen_bonds_accepted": 0, "angle_from_the_leaving_atom": 84}, {"atoms": "Sn6–O7", "group": "OH", "length_ang": 2.043, "bond_order": 0.56, "charge": -0.89, "hydrogen_bonds_accepted": 1, "angle_from_the_leaving_atom": 88}, {"atoms": "Sn6–O8", "group": "OH", "length_ang": 2.002, "bond_order": 0.65, "charge": -0.94, "hydrogen_bonds_accepted": 0, "angle_from_the_leaving_atom": 172}, {"atoms": "Sn6–O9", "group": "OH₂", "length_ang": 2.208, "bond_order": 0.34, "charge": -0.71, "hydrogen_bonds_accepted": 0, "angle_from_the_leaving_atom": 96}, {"atoms": "Sn6–O10", "group": "O(P)", "length_ang": 2.092, "bond_order": 0.46, "charge": -1.01, "hydrogen_bonds_accepted": 0, "angle_from_the_leaving_atom": 88}]}], "ways_into_side_wells": [{"from": "intermediate 1", "to": "intermediate 3", "point": "saddle 3", "what": "Between the two ends of its descents, Sn6–O12 forms and H25 moves from O13 to O15.", "unstable_mode_per_cm": "62i", "that_mode_mostly_changes": ["Sn6–O12"], "free_energy_at_25_C_kJ_per_mol": {"ωB97M-V": -75.3, "PBE0-D3(BJ)": -63.5, "r²SCAN-D4": -88.2, "LC-ωPBE-D3(BJ)": -75.2, "ωB97M-V in C-PCM": -67.2}, "energy_without_thermal_terms_by_ωB97M-V_kJ_per_mol": -167.8, "centre": "Sn6", "centre's_charge": 1.98, "centre's_neighbours": [{"atoms": "Sn6–O5", "group": "OH(Sn), which leaves", "length_ang": 2.142, "bond_order": 0.39, "charge": -0.84, "hydrogen_bonds_accepted": 0}, {"atoms": "Sn6–O7", "group": "OH", "length_ang": 2.014, "bond_order": 0.64, "charge": -0.94, "hydrogen_bonds_accepted": 0, "angle_from_the_leaving_atom": 166}, {"atoms": "Sn6–O8", "group": "OH", "length_ang": 1.995, "bond_order": 0.66, "charge": -0.94, "hydrogen_bonds_accepted": 0, "angle_from_the_leaving_atom": 89}, {"atoms": "Sn6–O9", "group": "OH", "length_ang": 2.028, "bond_order": 0.58, "charge": -0.87, "hydrogen_bonds_accepted": 1, "angle_from_the_leaving_atom": 82}, {"atoms": "Sn6–O10", "group": "O(P)", "length_ang": 2.052, "bond_order": 0.51, "charge": -1.02, "hydrogen_bonds_accepted": 0, "angle_from_the_leaving_atom": 84}, {"atoms": "Sn6–O12", "group": "OH(P)", "length_ang": 2.853, "bond_order": 0.07, "charge": -0.89, "hydrogen_bonds_accepted": 0, "angle_from_the_leaving_atom": 83}], "other_changing_bonds": [{"atoms": "O13–H25", "length_ang": 1.374, "bond_order": 0.28}, {"atoms": "O15–H25", "length_ang": 1.088, "bond_order": 0.55}]}, {"from": "intermediate 1", "to": "intermediate 4", "point": "saddle 4", "what": "Between the two ends of its descents, H25 moves from O5 to O13.", "unstable_mode_per_cm": "864i", "that_mode_mostly_changes": ["O5–H25", "O13–H25"], "free_energy_at_25_C_kJ_per_mol": {"ωB97M-V": -73.6, "PBE0-D3(BJ)": -66.5, "r²SCAN-D4": -91.2, "LC-ωPBE-D3(BJ)": -75.7, "ωB97M-V in C-PCM": -67.0}, "energy_without_thermal_terms_by_ωB97M-V_kJ_per_mol": -161.8, "centre": "Sn6", "centre's_charge": 1.99, "centre's_neighbours": [{"atoms": "Sn6–O5", "group": "OH(Sn), which leaves", "length_ang": 2.029, "bond_order": 0.57, "charge": -0.93, "hydrogen_bonds_accepted": 0}, {"atoms": "Sn6–O1", "group": "OH₂", "length_ang": 2.178, "bond_order": 0.36, "charge": -0.71, "hydrogen_bonds_accepted": 0, "angle_from_the_leaving_atom": 93}, {"atoms": "Sn6–O7", "group": "OH₂", "length_ang": 2.201, "bond_order": 0.33, "charge": -0.69, "hydrogen_bonds_accepted": 0, "angle_from_the_leaving_atom": 85}, {"atoms": "Sn6–O8", "group": "OH", "length_ang": 1.984, "bond_order": 0.69, "charge": -0.92, "hydrogen_bonds_accepted": 0, "angle_from_the_leaving_atom": 170}, {"atoms": "Sn6–O9", "group": "OH₂", "length_ang": 2.159, "bond_order": 0.38, "charge": -0.72, "hydrogen_bonds_accepted": 0, "angle_from_the_leaving_atom": 85}, {"atoms": "Sn6–O12", "group": "O(P)", "length_ang": 2.052, "bond_order": 0.52, "charge": -1.01, "hydrogen_bonds_accepted": 0, "angle_from_the_leaving_atom": 91}], "other_changing_bonds": [{"atoms": "O5–H25", "length_ang": 1.209, "bond_order": 0.42}, {"atoms": "O13–H25", "length_ang": 1.214, "bond_order": 0.41}]}], "net_reaction": {"about": "That bond's reaction with the neutral reagent, between separate molecules in the continuum with no explicit water, each at 1 mol/L but for water, which is pure. Against eight measured equilibria, ωB97M-V's net reactions are 28 kJ/mol (109%) too favourable for the four in which HF replaces a borate's OH, and 6 (47%) off on average for the rest.", "smiles": "O=P(O)(O)O + [OH][Sn]([OH])([OH])[O][Sn]([OH])([OH])[OH] >> O=P(O)(O)[O][Sn]([OH])([OH])[OH] + [OH][Sn]([OH])([OH])[OH]", "free_energy_at_25_C_kJ_per_mol": {"ωB97M-V": -15.8, "PBE0-D3(BJ)": -16.9, "r²SCAN-D4": -14.6, "LC-ωPBE-D3(BJ)": -17.3, "CCSD(T)": -12.1, "ωB97M-V in C-PCM": -7.7}, "energy_without_thermal_terms_by_ωB97M-V_kJ_per_mol": -6.9}, "other_saddles_or_held_points": {"about": "These are the structures' own B3LYP-D4 energies, with no thermal terms, above the reactants' complex. None is on the paths above.", "list": [{"between": ["the reactants' complex", "an intermediate with the bond whole, and a new group other than water on the metal"], "is_a_saddle": true, "energy_kJ_per_mol": 29.0, "changing_bonds_ang": ["Sn–O 2.92"]}, {"between": ["intermediate 1", "an intermediate with the bond whole, and a new group other than water on the metal"], "is_a_saddle": true, "energy_kJ_per_mol": 30.9, "changing_bonds_ang": ["O–H 1.24", "O–H 1.05", "O–H 1.18", "O–H 1.47"]}, {"between": ["the reactants' complex", "intermediate 4"], "is_a_saddle": true, "energy_kJ_per_mol": 30.9, "changing_bonds_ang": ["Sn–O 3.02"]}, {"between": ["the products' complex", "intermediate 3"], "is_a_saddle": false, "energy_kJ_per_mol": 68.3, "changing_bonds_ang": ["O–Sn 3.65"]}]}, "starts_in_the_search": 9897, "doubts": ["Some of these results are doubtful; see the notes after them."], "series": ["M(OH)₃–OM(OH)₃, in which what changes is the element M", "Sn(OH)₃ bound to a metal through O, in which what changes is the group that leaves", "Sn(OH)₃–OSn(OH)₃ with each etchant"], "structures_ang": {"the separate cluster": ["O -0.421 2.334 -2.634", "Sn 0.180 0.632 -1.827", "O -1.184 -0.805 -1.900", "O 1.748 0.266 -2.974", "O 0.705 0.895 0.064", "Sn 0.072 -0.106 1.635", "O -0.636 1.274 2.857", "O -1.339 -1.302 0.886", "O 1.493 -1.067 2.622", "H -1.204 2.687 -2.177", "H -1.347 -1.128 -0.982", "H 2.152 -0.593 -2.761", "H -0.697 0.946 3.771", "H -1.331 -2.187 1.290", "H 1.810 -1.846 2.132"], "the reactants' complex": ["O -0.180 -2.178 0.768", "Sn 0.795 -0.732 1.765", "O -1.213 -0.082 2.376", "O 1.112 -0.982 3.706", "O 0.898 1.093 0.997", "Sn 1.038 1.510 -0.912", "O 1.791 3.210 -1.560", "O -0.890 2.448 -0.750", "O 0.250 0.246 -2.241", "O -4.499 -0.364 -0.880", "P -3.022 -0.390 -0.694", "O -2.612 -1.819 -0.124", "O -2.337 -0.254 -2.127", "O -2.411 0.676 0.224", "O 2.667 -1.173 1.023", "O 2.962 0.454 -0.926", "H 0.410 -2.657 0.162", "H -1.747 0.223 1.559", "H 2.015 -1.304 3.863", "H 2.752 3.140 -1.687", "H -1.576 1.766 -0.371", "H 0.819 -0.524 -2.408", "H -1.263 2.821 -1.568", "H -1.749 -0.753 2.832", "H -1.346 -0.096 -2.129", "H 2.817 -2.124 0.891", "H -1.659 -1.920 0.187", "H 2.949 -0.284 -0.204", "H 3.230 0.049 -1.770"], "saddle 1": ["O -0.202 -1.908 0.879", "Sn 0.878 -0.888 2.248", "O 0.107 0.958 2.568", "O 2.776 -1.350 2.630", "O 1.766 0.146 0.564", "Sn 1.023 1.150 -1.109", "O 2.691 2.187 -1.355", "O -0.098 2.153 0.379", "O 0.933 -0.593 -2.125", "O -2.674 0.747 -2.338", "P -2.541 -0.676 -1.668", "O -3.849 -1.363 -1.631", "O -1.478 -1.516 -2.477", "O -1.880 -0.354 -0.277", "O -0.347 1.978 -2.359", "O 0.161 -1.778 3.916", "H -0.656 -2.661 1.294", "H -0.634 0.959 3.196", "H 2.839 -1.871 3.447", "H 2.620 2.791 -2.113", "H -1.018 2.354 0.134", "H 1.431 -1.292 -1.669", "H -1.806 1.270 -2.354", "H -1.251 -1.039 0.151", "H -0.523 -1.179 -2.384", "H -0.057 1.890 -3.282", "H -0.094 1.709 1.327", "H -0.803 -1.682 3.980", "H 2.686 -0.141 0.428"], "intermediate 1": ["O 0.365 2.846 0.001", "Sn 1.659 1.122 0.236", "O 0.336 0.729 1.857", "O 2.848 1.526 -1.330", "O 0.253 0.129 -0.988", "Sn -1.876 -0.122 -1.115", "O -3.860 -0.293 -0.838", "O -1.888 1.743 -0.353", "O -1.831 -0.202 -3.101", "O -1.533 -2.002 -0.399", "P -0.668 -2.445 0.836", "O -0.854 -1.450 1.966", "O 0.762 -2.731 0.451", "O -1.283 -3.866 1.254", "O 2.456 -0.855 0.618", "O 2.831 1.995 1.605", "H -0.602 2.524 -0.133", "H -0.158 -0.204 1.904", "H 2.414 1.302 -2.169", "H 0.591 3.409 -0.760", "H -2.718 1.976 0.093", "H -0.928 -0.083 -3.440", "H 0.697 -0.606 -1.446", "H 0.741 0.894 2.725", "H 1.774 -1.637 0.538", "H 3.233 -1.086 0.081", "H -4.122 -1.227 -0.793", "H -2.217 -3.833 1.523", "H 3.576 2.448 1.178"], "held point 1": ["O 0.362 2.848 0.014", "Sn 1.651 1.117 0.240", "O 0.329 0.722 1.861", "O 2.831 1.528 -1.331", "O 0.236 0.128 -0.977", "Sn -1.894 -0.106 -1.110", "O -3.891 -0.244 -0.916", "O -1.896 1.755 -0.345", "O -1.798 -0.243 -3.093", "O -1.614 -1.946 -0.283", "P -0.651 -2.450 0.850", "O -0.728 -1.520 2.046", "O 0.741 -2.721 0.334", "O -1.242 -3.887 1.245", "O 2.445 -0.865 0.608", "O 2.834 1.982 1.605", "H -0.605 2.532 -0.127", "H -0.112 -0.237 1.941", "H 2.397 1.293 -2.168", "H 0.595 3.416 -0.741", "H -2.746 2.019 0.043", "H -0.887 -0.128 -3.410", "H 0.673 -0.612 -1.433", "H 0.712 0.945 2.726", "H 1.767 -1.647 0.487", "H 3.239 -1.081 0.091", "H -4.176 -1.172 -0.928", "H -2.149 -3.862 1.595", "H 3.576 2.436 1.175"], "intermediate 2": ["O 0.328 2.739 0.146", "Sn 1.721 1.096 0.305", "O 0.385 0.537 1.927", "O 2.967 1.645 -1.167", "O 0.427 0.125 -1.034", "Sn -1.698 -0.301 -1.080", "O -1.854 1.637 -0.441", "O -3.650 -0.781 -0.984", "O -1.737 -0.104 -3.075", "O -0.999 -2.372 -1.064", "P -0.717 -2.481 0.458", "O -1.314 -1.118 0.958", "O 0.703 -2.725 0.865", "O -1.561 -3.684 1.076", "O 2.498 -0.904 0.600", "O 2.821 1.885 1.778", "H -0.622 2.368 -0.092", "H -0.054 1.281 2.374", "H 2.594 1.440 -2.040", "H 0.567 3.396 -0.531", "H -3.872 -1.125 -0.105", "H -0.884 0.210 -3.414", "H 0.914 -0.497 -1.599", "H -0.335 -0.125 1.657", "H 3.118 -0.983 1.346", "H 1.788 -1.640 0.712", "H -2.602 1.779 0.160", "H -2.508 -3.672 0.849", "H 3.576 2.373 1.412"], "held point 2": ["O 0.274 3.055 -1.550", "Sn 1.326 1.615 -0.185", "O 2.007 0.187 1.283", "O 3.066 1.663 -1.190", "O 0.564 0.198 -1.407", "Sn -0.694 -2.501 0.700", "O -1.652 -3.860 1.778", "O 0.424 -1.618 2.138", "O 0.961 -3.088 -0.229", "O -1.899 -0.757 0.523", "P -2.541 -1.100 -0.899", "O -1.874 -2.509 -1.092", "O -1.922 -0.077 -1.929", "O -4.021 -1.054 -0.968", "O -0.552 1.421 0.914", "O 1.729 3.209 0.962", "H -0.504 2.697 -2.015", "H 2.836 -0.261 1.042", "H 3.673 2.319 -0.812", "H -2.367 -4.274 1.266", "H -0.117 -1.249 2.855", "H 0.760 -3.383 -1.132", "H 1.199 -0.075 -2.087", "H 1.355 -0.539 1.625", "H -0.918 0.061 -1.791", "H -1.110 0.593 0.745", "H -1.144 2.189 0.850", "H -0.008 3.890 -1.138", "H 1.151 3.248 1.740"], "the products' complex": ["O -1.197 -1.276 2.007", "Sn 0.091 0.024 2.814", "O 0.026 1.796 1.901", "O 1.884 -0.714 3.072", "O -0.627 0.503 4.601", "Sn -0.687 0.233 -1.642", "O -1.185 1.890 -0.345", "O -0.244 -1.529 -2.596", "O -2.238 0.849 -2.765", "O 0.713 -0.329 -0.124", "P 2.138 -0.858 -0.463", "O 2.846 0.262 -1.327", "O 1.951 -2.130 -1.384", "O 2.977 -1.205 0.714", "O -2.037 -0.877 -0.373", "O 0.811 1.385 -2.445", "H -1.929 -1.470 2.618", "H -0.271 2.494 2.511", "H -0.707 1.886 0.557", "H -1.017 2.757 -0.752", "H -0.150 -1.401 -3.554", "H -2.413 0.217 -3.481", "H -0.477 -0.196 5.260", "H 1.124 -2.032 -1.972", "H 2.333 -0.919 2.203", "H -2.934 -0.503 -0.335", "H -1.727 -1.028 0.589", "H 0.780 1.384 -3.415", "H 2.164 0.786 -1.876"], "saddle 2": ["O -0.866 -1.639 -1.478", "Sn 0.428 -0.204 -2.040", "O 0.792 0.182 -3.947", "O 1.998 -1.453 -1.715", "O 0.954 1.061 -0.566", "Sn -1.025 0.593 1.746", "O -2.190 0.356 3.336", "O -2.091 -1.013 0.691", "O -1.926 1.732 0.333", "O 0.376 -0.883 1.726", "P 1.924 -1.019 1.834", "O 2.544 0.356 1.344", "O 2.330 -2.116 0.775", "O 2.431 -1.384 3.176", "O -1.386 1.062 -2.109", "O 0.104 2.037 2.559", "H -0.420 -2.497 -1.378", "H 0.181 0.854 -4.294", "H 2.837 -1.102 -2.056", "H -2.849 -0.344 3.201", "H -1.625 -1.304 -0.174", "H -1.656 2.661 0.436", "H 0.701 1.986 -0.715", "H -3.003 -0.780 0.446", "H 2.194 -1.863 -0.204", "H -1.670 1.336 -1.166", "H -2.159 0.662 -2.544", "H 1.020 2.000 2.240", "H 2.052 0.724 0.543"], "intermediate 3": ["O 0.128 2.600 0.198", "Sn 1.449 0.902 0.383", "O 0.317 0.347 1.957", "O 2.860 1.612 -0.823", "O 0.278 0.032 -1.124", "Sn -1.814 -0.448 -1.221", "O -3.772 -0.859 -0.976", "O -1.681 -0.187 -3.206", "O -2.015 1.450 -0.502", "O -1.168 -2.436 -1.069", "P -0.879 -2.714 0.459", "O -1.434 -1.261 1.015", "O 0.607 -2.797 0.755", "O -1.713 -3.823 1.006", "O 2.344 -1.015 0.665", "O 2.684 1.918 1.901", "H -0.806 2.230 -0.077", "H -0.756 -0.672 1.503", "H 2.603 1.491 -1.752", "H 0.397 3.252 -0.473", "H -2.523 -0.412 -3.633", "H -2.784 1.546 0.082", "H 0.789 -0.634 -1.615", "H -0.120 1.104 2.380", "H 1.609 -1.786 0.675", "H 3.010 -1.246 -0.006", "H -3.914 -1.819 -0.950", "H 3.607 2.116 1.662", "H 2.698 1.509 2.786"], "intermediate 4": ["O -1.213 2.745 -0.380", "Sn 0.517 1.855 0.745", "O 1.928 0.986 1.942", "O -0.220 -1.201 -2.844", "O 0.482 0.400 -0.600", "Sn -0.995 -0.979 -0.768", "O -2.274 0.541 -1.243", "O -2.329 -2.410 -1.190", "O -1.648 -0.875 1.339", "O 0.380 -2.425 -0.137", "P 1.847 -2.261 0.346", "O 1.824 -1.614 1.791", "O 2.532 -1.184 -0.602", "O 2.605 -3.536 0.353", "O -0.872 1.477 2.158", "O 1.371 3.606 0.375", "H -1.737 1.964 -0.773", "H 2.831 1.263 1.718", "H 0.283 -0.440 -3.185", "H -3.208 0.324 -1.092", "H -1.958 -3.288 -1.005", "H -1.253 -1.574 1.889", "H -0.953 3.316 -1.122", "H 1.861 -0.597 1.840", "H 1.887 -0.413 -0.712", "H -1.628 2.084 2.101", "H 2.248 3.650 0.792", "H -0.888 -1.420 -3.518", "H -1.420 0.008 1.784"], "saddle 3": ["O 0.138 2.624 0.192", "Sn 1.438 0.901 0.376", "O 0.309 0.371 1.953", "O 2.845 1.614 -0.835", "O 0.270 0.062 -1.156", "Sn -1.816 -0.402 -1.311", "O -3.761 -0.810 -0.984", "O -1.676 -0.184 -3.289", "O -2.005 1.441 -0.487", "O -1.188 -2.326 -0.971", "P -0.864 -2.726 0.529", "O -1.431 -1.436 1.319", "O 0.643 -2.809 0.742", "O -1.633 -3.942 0.929", "O 2.320 -1.009 0.655", "O 2.685 1.927 1.885", "H -0.794 2.261 -0.071", "H -0.738 -0.766 1.631", "H 2.586 1.491 -1.763", "H 0.407 3.264 -0.491", "H -2.518 -0.407 -3.718", "H -2.804 1.528 0.057", "H 0.778 -0.625 -1.622", "H -0.164 1.128 2.337", "H 1.578 -1.804 0.671", "H 2.992 -1.236 -0.010", "H -3.905 -1.770 -0.986", "H 3.610 2.113 1.642", "H 2.696 1.527 2.773"], "saddle 4": ["O -1.665 -0.762 1.123", "Sn 1.426 -1.549 -0.561", "O -0.558 -2.000 -0.850", "O 2.538 -1.005 -2.130", "O 0.749 0.422 -0.331", "Sn -0.631 1.149 0.967", "O 0.481 3.037 0.765", "O -1.695 1.992 2.415", "O 0.740 0.503 2.506", "O -2.122 -0.281 -2.270", "P -1.678 1.249 -2.110", "O -1.885 1.609 -0.589", "O -0.154 1.315 -2.381", "O -2.529 2.079 -3.001", "O 2.050 -3.474 -0.598", "O 2.048 -1.348 1.358", "H -1.342 -1.397 0.397", "H -1.539 -0.934 -1.793", "H 2.391 -0.074 -2.365", "H 1.392 2.959 0.426", "H -2.560 2.281 2.080", "H 0.333 0.258 3.355", "H 0.519 3.607 1.554", "H -0.708 -2.948 -0.999", "H 0.409 0.868 -1.402", "H 1.970 -3.848 -1.490", "H 2.295 -2.188 1.777", "H 1.304 -0.294 2.173", "H -1.580 -1.223 1.976"]}, "notes_on_the_results": {"doubts": ["The highest point of the climb is held point 2, and no saddle, so the barrier is only a rough one."]}, "run_times": ["search by a learned potential (OrbMol-v2) plus a model of solvation (29 atoms): 599 s on 32 vCPUs (AMD EPYC).", "convergence of saddles, with the descents to their ends, by B3LYP-D4 in C-PCM water, in PySCF, 22 runs (29 atoms): 435 to 2,497 s each on 16 vCPUs (AMD EPYC, Intel Xeon).", "relaxation of the lowest candidates by B3LYP-D4 in C-PCM water, in PySCF, 13 runs (29 atoms): 555 to 1,258 s each on 16 vCPUs (AMD EPYC, Intel Xeon).", "search by a learned potential (OrbMol-v2) plus a model of solvation, 6 runs (14 to 29 atoms): 139 to 2,336 s each on 16 vCPUs (AMD EPYC, Intel Xeon).", "vibrations by B3LYP-D4 in C-PCM water, in PySCF, 15 runs (29 atoms): 1,195 to 1,924 s each on 32 vCPUs (AMD EPYC, Intel Xeon).", "def2-TZVPD single points in PySCF, in four functionals in SMD water, and in ωB97M-V also in C-PCM and a vacuum, 30 runs (29 atoms): 1,132 to 1,763 s each on 8 vCPUs (AMD EPYC, Intel Xeon).", "relaxation of the lowest candidates by B3LYP-D4 in C-PCM water, in PySCF, 2 runs (14 to 15 atoms): 271 to 288 s each on 8 vCPUs (AMD EPYC).", "vibrations by B3LYP-D4 in C-PCM water, in PySCF, 4 runs (14 to 15 atoms): 88 to 254 s each on 16 vCPUs (AMD EPYC, Intel Xeon).", "relaxation of the lowest candidates by B3LYP-D4 in C-PCM water, in PySCF, 4 runs (8 to 14 atoms): 66 to 160 s each on 4 vCPUs (AMD EPYC).", "def2-TZVPD single points in PySCF, in four functionals in SMD water, and in ωB97M-V also in C-PCM and a vacuum, 6 runs (8 to 15 atoms): 89 to 378 s each on 4 vCPUs (AMD EPYC, Intel Xeon).", "search by a learned potential (OrbMol-v2) plus a model of solvation, 2 runs (8 to 9 atoms): 143 to 161 s each on 4 vCPUs (AMD EPYC).", "vibrations by B3LYP-D4 in C-PCM water, in PySCF, 2 runs (8 to 9 atoms): 79 to 149 s each on 4 vCPUs (AMD EPYC, Intel Xeon)."]}